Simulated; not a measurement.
{"formula": "Rb2Tc3Se6", "space_group": "C2/c", "property": "band gap", "method": {"name": "HSE06, without phonons or spin–orbit coupling, but for the values that name the coupling", "program": "dft", "known_error": "In our tests on 150 semiconductors to which it gave 1 to 4 eV, HSE06 missed the measured gap by 0.3 eV on average, and was up to about 1 eV too narrow in ionic ones."}, "notes": ["Coordinates of k are in the reciprocal axes of the conventional cell."], "values": {"band_gap_eV": 1.53, "gap_type": "direct", "valence_top_at": "zone-boundary point k = (1, 0, 0)", "conduction_bottom_at": "zone-boundary point k = (1, 0, 0)", "least_direct_gap_eV": 1.53, "band_gap_with_spin_orbit_eV": 1.51}, "structure": {"cell": {"a": 17.592, "b": 10.067, "c": 12.435, "beta": 91.29}, "sites": [["Rb", "4e", 0, 0.1245, 0.25], ["Rb", "4e", 0, 0.7241, 0.25], ["Rb", "8f", 0.1101, 0.2462, 0.0198], ["Tc", "8f", 0.1607, 0.3431, 0.4763], ["Tc", "8f", 0.2097, 0.1745, 0.6226], ["Tc", "8f", 0.2115, 0.1111, 0.4171], ["Se", "8f", 0.0336, 0.4645, 0.4207], ["Se", "8f", 0.0875, 0.131, 0.517], ["Se", "8f", 0.1506, 0.0787, 0.7986], ["Se", "8f", 0.1638, 0.4039, 0.6708], ["Se", "8f", 0.1678, 0.2817, 0.2817], ["Se", "8f", 0.2402, 0.4562, 0.9367]], "relaxed_in": "r²SCAN+rVV10", "starting_structure": "a calculated one from the Materials Project"}, "ground_state": {"method": "r²SCAN+rVV10", "program": "dft", "energy_above_hull_meV_per_atom": 0, "band_gap_eV": 1.08, "magnetic_order": "none"}, "notes_on_the_results": {"notes": ["The gap with spin–orbit coupling is HSE06's, less the 0.02 eV that the coupling takes from the gap in r²SCAN on this structure."]}, "run_times": {"this_property": ["HSE06 single point with band energies (44 atoms, 6 k-points, bands at 4 k-points): 1.9 min on 32 vCPUs (Intel Xeon).", "r²SCAN single point, 2 runs (44 atoms): 11 s (16 k-points) and 18 s (36 k-points) on 16 vCPUs (AMD EPYC).", "r²SCAN single point with band energies, 2 runs (44 atoms, 16 k-points): 24 s (bands at 13 k-points) and 2.1 min (bands at 32 k-points) on 16 vCPUs.", "r²SCAN+SOC single point with band energies (44 atoms, 16 k-points, with a search for the band edges over many further k-points): 89 s on 16 vCPUs (AMD EPYC).", "Together these used 2.2 vCPU-hours.", "Of these, the runs added for a study of the band edges with spin–orbit coupling (methods run: r²SCAN, r²SCAN+SOC) used 72 vCPU-minutes.", "A calculation may also rest on runs that weren't added for it."]}}